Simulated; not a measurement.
{"formula": "Ti9SnO20", "space_group": "C2/m", "property": "vacancy", "of": {"defect": "Ti vacancy", "site": ["Ti", "4i", 0.3999, 0, 0.906], "charge": 0}, "method": {"name": "r²SCAN supercell, relaxed in a fixed cell", "program": "dft", "known_error": "In 25 pure metals the vacancy's energy was 0.3 eV from the measured one on average and up to 1.1 eV off, and five vacancies other than O's in compounds with a gap were 0.2 to 1.1 eV too low; no alloy or metallic compound was checked, and of magnetic compounds only two oxides, whose O vacancies were 0.3 and 0.9 eV too high."}, "notes": ["Those differ slightly, which adds to the error of any difference between the runs, and can by itself fail a check.", "It is in a supercell of 120 atoms that repeats every 10.1 Å.", "In the compound the chemical potential of Ti is at most its element's, and wherever it is lower, the vacancy costs less by as much.", "Only the neutral defect was calculated, though in a crystal with a gap a charged one may cost less.", "An element's sites are numbered in the order in which the structure lists them.", "The values leave out spin–orbit coupling.", "The remaining notes are on the crystal's structure and ground state.", "The gap in r²SCAN is typically 20 to 30% too narrow, by our tests."], "caution": "Some of these results are doubtful; see the notes after them.", "structure": {"cell": {"a": 13.591, "b": 6.521, "c": 7.188, "beta": 94.26}, "sites": [["Ti", "2a", 0, 0, 0], ["Ti", "4i", 0.2007, 0, 0.189], ["Ti", "4i", 0.2067, 0, 0.6928], ["Ti", "4i", 0.4005, 0, 0.4037], ["Ti", "4i", 0.3999, 0, 0.906], ["Sn", "2c", 0, 0, 0.5], ["O", "4g", 0, 0.3058, 0], ["O", "4i", 0.0625, 0, 0.2503], ["O", "4i", 0.139, 0, 0.9441], ["O", "4i", 0.2603, 0, 0.4545], ["O", "4i", 0.3383, 0, 0.1401], ["O", "4i", 0.4611, 0, 0.6543], ["O", "8j", 0.1054, 0.201, 0.6063], ["O", "8j", 0.1989, 0.3051, 0.1995]], "relaxed_in": "r²SCAN", "starting_structure": "a calculated one from the Materials Project"}, "values": {"formation_energy_with_its_atom_put_in_its_element_eV": 13.49, "the_same_with_no_atom_moved_eV": 17.48, "element_as": "ω-Ti (space group P6/mmm, lower in r²SCAN than its usual form)", "change_of_net_moment_muB": 2.0}, "ground_state": {"method": "r²SCAN", "program": "dft", "energy_above_hull_meV_per_atom": 23, "magnetic_order": "none"}, "notes_on_the_results": {"notes": ["Of the sites that DFT relaxed, the cheapest is Ti5.", "Relaxing moves the nearest atoms: 6 O by between 0.76 Å inwards and 0.24 Å outwards. That counts only the distance from the site, and the whole move is up to 1.18 Å. The distances that shorten by 0.4 Å or more, to under 3.6 Å, are 1 O–O from 2.77 to 1.21 Å, 1 O–Ti from 3.56 to 2.95 Å, 2 O–Ti from 4.07 to 3.33 Å, 1 O–O from 3.33 to 2.77 Å, 1 O–O from 3.98 to 3.15 Å and 1 O–O from 4.57 to 3.48 Å.", "The crystal's gap in r²SCAN is 2.27 eV, and the vacancy leaves 2.0 empty states in it, about 0.9 eV above the valence band.", "Many real oxides, nitrides and halides trap a hole on one or two anions beside a cation's vacancy, and a functional without exact exchange tends to spread it. So such a vacancy's empty levels may lie much deeper in the gap, and nothing here shows that it is a shallow acceptor.", "A learned potential (PET-OMat) gave DFT its first guesses. It also pushed the atoms around this vacancy to look for other minima, and the lowest that it reached in that way led DFT to a higher form. 30 further starting structures for DFT, on three of the sites, had a new bond or two between the vacancy's anions, or one anion moved into the empty site. Those gave no clearly lower form. Each guess in which two O had paired was also relaxed with spin on them from its first step. That gave the lowest form. Such a search can miss a still lower form. Also relaxed: Ti2 from a starting structure with spin from the first step on a guess's pair of O, 0.08 eV higher (its largest move is O's 0.83 Å and its shortest new contact is O–O at 1.22 Å); Ti1 from a starting structure with spin from the first step on a guess's pair of O, 0.13 eV higher (its largest move is O's 1.24 Å and its shortest new contact is O–O at 1.21 Å); Ti3 from a starting structure with spin from the first step on a guess's pair of O, 0.17 eV higher (its largest move is O's 1.40 Å and its shortest new contact is O–O at 1.21 Å); Ti4 from a pushed guess, 0.22 eV higher; Ti2 from a starting structure with bonded anions, 0.24 eV higher; Ti2 from a starting structure with bonded anions, 0.27 eV higher; Ti2 from a starting structure with an anion in the empty site, 0.31 eV higher; Ti2 from a pushed guess, 0.36 eV higher; Ti4 from a starting structure with bonded anions, 0.44 eV higher; Ti5 from a starting structure with an anion in the empty site, 0.45 eV higher; Ti4 from a starting structure with bonded anions, 0.46 eV higher; Ti5 from a starting structure with bonded anions, 0.48 eV higher; and 25 more. Part of that comparison is only on the relaxation's coarser k-points."]}, "run_times": {"this_property": ["The learned potential PET-OMat, relaxations of a supercell with a vacancy (119 atoms, 5 defect positions): 4.3 min on 16 vCPUs (AMD EPYC).", "r²SCAN relaxation in a fixed cell, 41 runs (119 atoms, 6 k-points): from 42 s (5 steps) to 7.8 min (29 steps) on 16 vCPUs (Intel Xeon), summing to 2.2 h.", "r²SCAN single point, 84 runs (119 atoms, 6 k-points): from 32 s to 4.5 min (spin-polarised) on 16 vCPUs (Intel Xeon), summing to 2.4 h.", "r²SCAN single point, 2 runs (30 atoms): 11 s (24 k-points) and 88 s (48 k-points) on 4 vCPUs.", "r²SCAN single point, 4 runs (119 atoms, 6 k-points, spin-polarised): 5.7 to 15 min each on 16 vCPUs (Intel Xeon), summing to 40 min.", "r²SCAN single point, 2 runs (119 atoms, 6 k-points, spin-polarised): 10 to 37 min each on 32 vCPUs (Intel Xeon).", "r²SCAN single point, with its SCF unconverged (119 atoms, 6 k-points, spin-polarised): 33 min on 16 vCPUs (Intel Xeon).", "r²SCAN relaxation in a fixed cell, 9 runs (6 k-points): from 78 s (120 atoms, 9 steps) to 10 min (119 atoms, spin-polarised, 10 steps) on 16 vCPUs (Intel Xeon), summing to 69 min.", "r²SCAN single point, 9 runs (119 atoms): from 3.3 min to 21 min (both of those: 6 k-points, spin-polarised) on 4 vCPUs (Intel Xeon), summing to 78 min.", "r²SCAN single point, 3 runs (119 atoms, 12 k-points, spin-polarised): 2.4 to 3.6 min each on 16 vCPUs (Intel Xeon), summing to 9.1 min.", "Together these used 147 vCPU-hours.", "Its runs, timed or not, include those on the perfect crystal, but not any shared ones behind its element's energy."]}}